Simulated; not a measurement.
{"film": "amorphous In–Ga–Zn oxide (In:Ga:Zn = 1:3:2)", "defect": "one or two trapped holes", "method": "Plane-wave PAW DFT in our DFT code, at the one k-point (¼, ¼, ¼) and at the film's own fixed lattice. r²SCAN found the structures, with the middle of a smooth cutoff at 330 eV in the searches and then at 540 eV. HSE06, DD-PBE0 and HISS are single points at those structures, at 510 eV. DD-PBE0 has 1/ε∞ = 0.294 of exact exchange, by the film's calculated ε∞, and HISS is a double range-separated hybrid. An even number of electrons was relaxed without spin, and then tested for a lower magnetic state in r²SCAN, but not in the hybrids. \"HSE06, relaxed\" is no single point, but has each structure converged again in HSE06. At each charge DFT relaxed starting structures about the site. Where a first round of those gave a form of the wanted sort, with an even number of electrons, a learned potential proposed more. The lowest form of that sort was taken, which needn't be the lowest in the cell. Where hops were searched, it then settled, step by step, into any lower minimum that it reaches with its charge kept, either over less than 0.2 eV or, if that minimum is no hop away, by a way no higher than its lowest hop. The film wasn't annealed about it. No atom comes or goes, and charge 0 is the perfect film. At +2 two O are bonded, as a peroxide. The first starts lay within about 3.5 Å of the chosen O, and were followed wherever they relaxed to. At +1 one hole is trapped, within 4.2 Å of the chosen O, and may lie on other atoms. A single hole counts as trapped if two atoms have at least 0.45 of its spin in r²SCAN, by Hirshfeld's moments. r²SCAN tends to spread a hole, and to distort the film too little about it. It may find none where a hybrid would, and the hybrids' single points may bind one too weakly. That, or a missed form, would make the correlation energy U too low. So a hole was also relaxed in HSE06 directly, with the metals pushed back from one O near the defect, and the spin set there. It began from r²SCAN's lowest minimum, or from the form with no hole, and r²SCAN's starts may include its result. In \"HSE06, relaxed\", levels and comparisons between sites take the lower of the two forms, unless that hole went over 4.2 Å away. Where it's over 0.1 eV the lower, those comparisons leave out the other methods' values that involve this charge, as a film's means always do. They leave out those values in every method where HSE06's hole didn't stay at the defect, and r²SCAN's lies over 0.2 eV above one that spread or went elsewhere. A formation energy has the Fermi level at the same method's conduction edge and has Kumagai and Oba's correction for a charge's images. A level (q/q′) is the Fermi level at which those charges' lowest forms tie. Unless they say otherwise, levels are counted from the same method's conduction edge in the perfect cell, with its atoms at rest, so a positive one is in the band. The valence edge is that cell's highest filled level, and a level under it means that the holes would rather be in the band. Two charges' forms may lie at different places, and what is calculated from both then includes the energy of that move. A site that has no such form, as one that traps nothing, has no value. Two sites that lead to one form count once. Each quantity is over the sites that have it in all the methods shown, if there are at least four, and a method that lacks over a fifth of its sites isn't shown. Any groups are by the metals about the defect's anion, or for a level or a filling about the O that was taken out.", "film's_making": "The film is modelled by 8 cubic, periodic and stoichiometric cells of 168 atoms, with no surface and no hydrogen of their own. A learned potential cooled each from a melt, at 10 K/ps from 1,900 to 700 K, at no pressure. r²SCAN relaxed the cells to zero pressure, though a cube keeps a shear stress of about 1 GPa, and aged them: it put a vacancy (neutral, and +2) or a proton at each O, or a hydride beside each metal atom, relaxed, undid that and relaxed again, and kept any form that was over 0.04 eV lower with no O–O or metal–metal bond. A wider search can still find lower ones. A sputtered or ALD film isn't made so, and its structure may differ.", "known_errors": {"levels": "At 30 sites of ten such defects in three compositions, r²SCAN's search was repeated with up to twice the starts and other random shakes. Of their 55 forms, 51 kept their energy within 0.05 eV. The other four differed by 0.3 to 0.5 eV (20 to 35% of r²SCAN's mean gap), two each way, so a search can miss a lower form. In cells four times as large, relaxed again in r²SCAN at the lower cutoff and with no new search, 55 formation energies moved by 0.13 eV, and 39 levels by 0.12 (root mean squares; both about 9% of that gap). Those of charged added O, of two holes and of two trapped electrons moved by up to 0.5. One lone hole spread further there. At the same structures, 16 r²SCAN levels differed in VASP by 0.04 eV, and 47 formation energies by 0.08 (root mean squares; 3 and 6% of that gap). From each method's conduction edge, 27 two-electron levels of added O, and of N, F or Cl in an O's place, lay on average 0.60 eV higher in r²SCAN than in the RPA with G₀W₀'s edge, and 0.42 higher in HSE06 (20 and 14% of G₀W₀'s gap). DD-PBE0's and HISS's differed from the RPA's by 2 and 4% of it (root mean squares)."}, "lab_check": {"levels": "No energy or level of this defect in an amorphous film was compared with a measurement, so those and their trends with composition are unchecked. We found no sound measured energy of a peroxide of In, Ga or Zn. In crystals, the enthalpies of making Li₂O₂, SrO₂ and BaO₂ from their metals' oxides and O₂ were compared with measured ones, at 298 K and with r²SCAN's harmonic modes. HSE06's were too high by 0.29 eV for each added O (a root mean square; 49% of their size), which misses our bar of 0.2 eV, DD-PBE0's by 49%, HISS's by 41% and r²SCAN's by 27%. HSE06's changes between metals were off by 17% of the measured changes, within our bar of 50%. In crystalline β-Ga₂O₃ a spin resonance is put down to a hole that traps itself on one O, though that is disputed. r²SCAN's search found none there, which is a miss. HSE06's direct relaxation was added after that, and so doesn't count, but traps one, with its level 0.14 eV (3% of the gap) over the valence edge. HSE06's gap of amorphous InGaZnO₄ is 21% under measured ones, and DD-PBE0's and HISS's are 8 to 9% over."}, "density_g/cm³": 5.48, "sites": "8 in 8 cells, each an O that was chosen for having the largest share of its cell's highest filled level in r²SCAN", "mean_gap_eV": {"r²SCAN": 1.67, "HSE06": 2.83, "DD-PBE0": 3.97, "HISS": 3.77, "HSE06, relaxed": 2.89}, "sites_with_a_form_from_r²SCAN's_search,_by_charge": {"+2": 8, "+1": 7}, "the level (+2/0) from the conduction edge, in eV": {"sites": 8, "mean": {"r²SCAN": -1.89, "HSE06": -2.12, "DD-PBE0": -2.62, "HISS": -2.61, "HSE06, relaxed": -2.14}, "standard_deviation": {"r²SCAN": 0.15, "HSE06": 0.16, "DD-PBE0": 0.17, "HISS": 0.19, "HSE06, relaxed": 0.17}, "least": {"r²SCAN": -2.05, "HSE06": -2.31, "DD-PBE0": -2.83, "HISS": -2.86, "HSE06, relaxed": -2.34}, "most": {"r²SCAN": -1.64, "HSE06": -1.83, "DD-PBE0": -2.3, "HISS": -2.26, "HSE06, relaxed": -1.85}}, "the level (+2/+1) from the conduction edge, in eV": {"sites": 8, "mean": {"HSE06, relaxed": -1.93}, "standard_deviation": {"HSE06, relaxed": 0.2}, "least": {"HSE06, relaxed": -2.26}, "most": {"HSE06, relaxed": -1.57}}, "the level (+1/0) from the conduction edge, in eV": {"sites": 8, "mean": {"HSE06, relaxed": -2.36}, "standard_deviation": {"HSE06, relaxed": 0.22}, "least": {"HSE06, relaxed": -2.58}, "most": {"HSE06, relaxed": -1.86}}, "the level (+2/0) over the valence edge, in eV": {"sites": 8, "mean": {"r²SCAN": -0.22, "HSE06": 0.71, "DD-PBE0": 1.35, "HISS": 1.16, "HSE06, relaxed": 0.75}, "standard_deviation": {"r²SCAN": 0.15, "HSE06": 0.16, "DD-PBE0": 0.17, "HISS": 0.2, "HSE06, relaxed": 0.17}, "least": {"r²SCAN": -0.43, "HSE06": 0.46, "DD-PBE0": 1.07, "HISS": 0.82, "HSE06, relaxed": 0.49}, "most": {"r²SCAN": -0.05, "HSE06": 0.9, "DD-PBE0": 1.56, "HISS": 1.42, "HSE06, relaxed": 0.94}}, "the level (+2/+1) over the valence edge, in eV": {"sites": 8, "mean": {"HSE06, relaxed": 0.96}, "standard_deviation": {"HSE06, relaxed": 0.21}, "least": {"HSE06, relaxed": 0.58}, "most": {"HSE06, relaxed": 1.29}}, "the level (+1/0) over the valence edge, in eV": {"sites": 8, "mean": {"HSE06, relaxed": 0.54}, "standard_deviation": {"HSE06, relaxed": 0.22}, "least": {"HSE06, relaxed": 0.25}, "most": {"HSE06, relaxed": 0.93}}, "the correlation energy U, which is the second electron's level less the first's, in eV": {"sites": 8, "mean": {"HSE06, relaxed": -0.42}, "standard_deviation": {"HSE06, relaxed": 0.26}, "least": {"HSE06, relaxed": -0.87}, "most": {"HSE06, relaxed": -0.03}}, "the formation energy at charge +2, in eV": {"sites": 8, "mean": {"r²SCAN": 3.78, "HSE06": 4.25, "DD-PBE0": 5.24, "HISS": 5.21, "HSE06, relaxed": 4.29}, "standard_deviation": {"r²SCAN": 0.3, "HSE06": 0.33, "DD-PBE0": 0.34, "HISS": 0.38, "HSE06, relaxed": 0.33}, "least": {"r²SCAN": 3.27, "HSE06": 3.66, "DD-PBE0": 4.61, "HISS": 4.52, "HSE06, relaxed": 3.69}, "most": {"r²SCAN": 4.1, "HSE06": 4.63, "DD-PBE0": 5.66, "HISS": 5.72, "HSE06, relaxed": 4.69}}, "the formation energy at charge +1, in eV": {"sites": 8, "mean": {"HSE06, relaxed": 2.36}, "standard_deviation": {"HSE06, relaxed": 0.22}, "least": {"HSE06, relaxed": 1.86}, "most": {"HSE06, relaxed": 2.58}}}